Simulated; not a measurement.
{"formula": "Ba3Sc4O9", "space_group": "R-3m", "property": "point defect", "of": {"defect": "O vacancy", "site": ["O", "18h", 0.1614, 0.8386, 0.7769]}, "method": {"name": "r²SCAN supercell at one k-point, searched from several starting structures in PBEsol, corrected for its size, and set against HSE06's band edges", "program": "VASP 6.6.1, with our DFT code for the band edges and the permittivity, and pydefect 0.10.1 for the correction", "known_error": "Seven anion vacancies' levels were 0.6 eV from measured ones on average; formation energies were 0.5 eV off for Schottky and Frenkel pairs, nearly all in halides, and a like calculation of neutral oxygen vacancies was 0.8 eV off."}, "notes": ["The remaining notes are on the crystal's structure and ground state.", "The gap in r²SCAN is typically 20 to 30% too narrow, by our tests."], "caution": "Some of these results are doubtful; see the notes after them.", "structure": {"cell": {"a": 5.789, "c": 23.816}, "sites": [["Ba", "3a", 0, 0, 0], ["Ba", "6c", 0, 0, 0.4211], ["Sc", "6c", 0, 0, 0.1577], ["Sc", "6c", 0, 0, 0.2821], ["O", "9e", 0.5, 0, 0], ["O", "18h", 0.1614, 0.8386, 0.7769]], "relaxed_in": "r²SCAN", "starting_structure": "a calculated one, made by putting other elements into a structure from the Materials Project or the Crystallography Open Database and relaxing it with the learned potential PET-OMat"}, "values": {"host_band_gap_eV": 4.95, "stable_charges": [2, 1, 0], "further_charges_may_be_stable": true, "transition_levels": [{"charges": "+2/+1", "above_valence_band_eV": 3.26, "below_conduction_band_eV": 1.69}, {"charges": "+1/0", "above_valence_band_eV": 3.86, "below_conduction_band_eV": 1.09}], "formation_energy_with_fermi_level_at_valence_band_top_eV": {"+2": -6.34, "+1": -3.08, "0": 0.78}, "formation_energy_with_fermi_level_in_mid_gap_eV": -1.39, "growth_for_these_energies": {"favours_the_defect": "most", "chemical_potentials_from_elements_at_0_K_eV": {"O": -5.91}, "in_equilibrium_with": ["elemental Ba", "solid BaSc₂O₄ from the Materials Project"]}, "opposite_growth": {"chemical_potentials_from_elements_at_0_K_eV": {"O": -1.1}, "in_equilibrium_with": ["O₂ gas at 1000 K and 1 bar"], "adds_to_formation_energy_eV": 4.81}, "unpaired_electrons": {"+2": 0, "+1": 1, "0": 0}, "capture_of_a_carrier": {"charge_before": 1, "captures": "hole", "zero_phonon_line_eV": 3.26, "relaxation_energy_eV": 1.08, "mean_phonon_energy_meV": 50, "huang_rhys_factor": 21.7, "classical_barrier_to_nonradiative_capture_eV": 1.11, "emission_peak_if_radiative_eV": 2.19, "emission_width_at_300_K_eV": 0.63}}, "ground_state": {"method": "r²SCAN", "program": "our DFT code", "energy_above_hull_meV_per_atom": 0, "magnetic_order": "none"}, "notes_on_the_results": {"notes": ["Charges from +2 to 0 were calculated, in a supercell of 64 atoms whose images lie 10.4 Å apart. There, at one mean-value k-point, away from Γ, VASP relaxed seven defect structures with PBEsol, and then, with r²SCAN, the best at each charge that the defect held. A relaxation stops, often at its first step in the second functional, once it is predicted to gain under 4 meV more in the first or 8 meV in the second, and that gain is counted. One that runs out of steps may have up to 50 meV left. The size correction (after Kumagai and Oba) uses a static permittivity of 24 to 31 by axis. Of two sites it is on the one that is lowest at a charge of +2, by 0.46 eV in PBEsol. Its other charges were started only there, and on another site its levels may differ.", "Aligned by the mean electrostatic potential, HSE06's valence-band top lies 0.68 eV below r²SCAN's, and its conduction-band bottom 0.35 eV above r²SCAN's, whose gap is 3.92 eV with the supercell's settings. Unless it is said below, a deep level stays put while those edges move, so its depth changes by that edge's shift.", "At a charge of +2, its 3 nearest Sc (at first 2.06 to 2.25 Å away) move about 0.2 Å outwards. At a charge of +1, with one unpaired electron and 45% of the atoms' spin on two Sc, its 3 nearest Sc (at first 2.06 to 2.25 Å away) move about 0.1 Å outwards. At a charge of 0, its 3 nearest Sc (at first 2.06 to 2.25 Å away) move about 0.05 Å outwards.", "At a charge of +1 the defect can capture a hole from the valence-band top, which frees 3.26 eV. The atoms then move, by 2.6 amu^½ Å in mass-weighted distance, and give 1.08 eV to phonons, so the emission peaks at 2.19 eV. Of that relaxation, 0.36 eV is the correction for the cell's size, mostly for the ions' polarisation beyond it. The motion and its forces are only those within the cell. By the forces that set off that motion, the phonons' mean energy is 50 meV, and so the Huang–Rhys factor is 22. That makes the band 0.54 eV wide at half its height in the cold, and 0.63 eV at 300 K. The two states' parabolas cross 1.1 eV up, which is the classical barrier to capture without light. Any error in HSE06's gap passes into these energies. Stiff modes rule the phonons' mean energy, so the Huang–Rhys factor is a lower bound. The hole is taken from its band's edge, though by this method it first traps itself in this crystal, by 0.41 eV, which would lower the zero-phonon line by as much. In our tests in GaN, this method's emission peaks were 0.15 to 0.9 eV too low.", "No run was made at a negative charge, since the search stops where PBEsol shows no level of the defect's own for more electrons, so such a state isn't ruled out.", "O₂ is taken as no richer than at 1000 K and 1 bar, and all else is at 0 K. With the Fermi level less than 3.17 eV above the valence-band top its energy is below zero, so it would form until it had pushed the Fermi level back.", "HSE06 often makes so wide a gap too narrow, by a few tenths of an eV or, in the widest, by over 2 eV, so levels may lie further from one edge or both than is given, and one just inside the true gap may be missed. The edges' error also passes into the formation energies of charged states, and of those with a shallow or localised carrier."]}, "run_times": {"this_property": ["Our DFT code, r²SCAN single point (16 atoms, 49 k-points): 5 s on 4 vCPUs (AMD EPYC).", "Our DFT code, HSE06 single point with band energies (16 atoms, 25 k-points, bands at 4 k-points): 52 s on 16 vCPUs (AMD EPYC).", "Our DFT code, r²SCAN single point with band energies (16 atoms, 108 k-points, bands at 4 k-points): 9 s on 4 vCPUs (AMD EPYC).", "Our DFT code, r²SCAN DFPT Γ-point phonons, permittivity and Born charges with their ground state (16 atoms, 49 k-points, further k-points of its own for the field's response): 27 s on 16 vCPUs (AMD EPYC).", "pydefect, finite-size charge corrections, 9 runs: 2 to 3 s each on 4 vCPUs, summing to 21 s.", "Its runs, timed or not, include those on the perfect crystal, and any on an element, but not those behind its hull of competing phases."]}}